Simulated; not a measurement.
{"material": "Al0.75Sc0.25N with Si on 2.08% of the cation sites and C on 2.08% of the anion sites, stress-free", "series": ["Wurtzites with 1 Si on cation sites and 1 C on anion sites, in a cell of 48 formula units, stress-free: the host changes", "Al0.75Sc0.25N with 1 X on cation sites and 1 C on anion sites, in a cell of 48 formula units, stress-free: the element X changes", "Al0.75Sc0.25N with n Si on cation sites and n C on anion sites, in a cell of 48 formula units, stress-free: the number n changes"], "method": "Plane-wave PAW DFT in our DFT code, with static nuclei, in a neutral periodic cell of 48 formula units, Al35Sc12SiCN47. Structures were searched with the learned potential PET-MAD, which also proposed the steps, and relaxed on r²SCAN+rVV10's forces at the k-point (¼, ¼, ¼). Values in r²SCAN, PBEsol and LDA are each relaxed again in that functional, on its own lattice, and HSE06's are single points on the r²SCAN+rVV10 structures. Energies, gaps and charges are taken on four k-points that include Γ, after a search for lower electronic states, which also tries spin in the main method, and in the others if the gap is narrow. A gap is between the last filled and the first empty level there, a defect's included. The smooth cutoff is centred at 570 eV, or 510 eV in HSE06. The cell's size and c/a are free, and it keeps its hexagonal shape. The cations are in one fixed quasi-random arrangement. Coordinations are Hoppe's effective ones, with their weighted bond lengths. The dopants' and vacancies' sites aren't searched again in the reversed state, so it can differ in energy. Uniform reversal is a climbing elastic band on which the columns of atoms along c are held in step. The atoms are otherwise free. A barrier is its top over the starting state. That top wasn't tested for a second unstable direction, so a lower way may lie beside it. The polarisation is half the charge that a reversal moves along c, by Berry phases. Those phases, and the images' and the reversed state's energies, are at (¼, ¼, ¼). The steepest slope is the field along c at which the band's own path would run downhill throughout. Nothing is relaxed in a field, so it only estimates the intrinsic coercive field. Real films switch by nuclei and moving walls, at lower fields. The free path holds no atoms, and its barrier depends on the cell's size. It was searched with PET-MAD, on which its way between the saddles rests. The other methods have only the saddle that is highest in the main one.", "known_errors": ["The checks against measurements give mean differences, for r²SCAN+rVV10 unless another method is named. Our marks were set beforehand. A value's is in brackets, and changes between compositions or stresses have to be within 50% of their size, with 80% going the right way.", "The polarisation, against the remanent one of AlScN, AlBN, AlYN, AlGdN, GaScN and ZnMgO films: 7% off on 15 values (mark 10%); the changes are 37% off; 6 of 6 go the right way. This met our marks.", "The steepest slope of a uniform reversal's energy against its polarisation, in stress-free cells, against alloy films' coercive fields: 4.0 times as large on 9 values (mark 50%). This missed our marks. In clamped AlScN it's 6 times. Films switch by nuclei and moving walls.", "That slope's relative changes, against those of coercive fields: the changes are 39% off; 12 of 14 go the right way. This met our marks.", "Barriers have no measured values. Other dopants weren't checked, nor the effects of vacancies.", "VASP's r²SCAN+rVV10 differs by 1% on 6 barriers (of 228 meV per formula unit on average).", "In undoped crystals, on 24 barriers (of 409 meV per formula unit on average), the differences from the RPA are 3% for r²SCAN+rVV10, 4% for r²SCAN, 8% for PBEsol, 4% for LDA and 2% for HSE06.", "The free path is searched twice, the second time harder, and the lower sound one is kept. ", "Our DFT code warns that the Berry phases' mesh is coarse, but 2×2×4 k-points changed 7 polarisations by 0.2% at most.", "Another quasi-random arrangement of the dopants changed 12 uniform barriers by 4% on average, and 19 meV per formula unit at most."], "starting_state": {"r²SCAN+rVV10": {"a_A": 3.221, "c_A": 4.994, "c_over_a": 1.551, "mean_u": 0.3912, "least_and_most_buckling_of_a_column_A": [0.34, 0.65], "volume_per_cation_site_A3": 22.43, "by_element": {"Al": {"coordination": 4.0, "bond_A": 1.904, "bader_charge_e": 2.49}, "Sc": {"coordination": 4.0, "bond_A": 2.074, "bader_charge_e": 1.89}, "Si": {"coordination": 4.0, "bond_A": 1.808, "bader_charge_e": 3.06}, "N": {"coordination": 3.8, "bond_A": 1.929, "bader_charge_e": -2.34}, "C": {"coordination": 3.8, "bond_A": 1.916, "bader_charge_e": -3.02}}}, "gap_eV": {"r²SCAN+rVV10": 3.34, "HSE06": 4.16}}, "uniform_reversal": {"by the layered hexagonal structure": {"motion": "Each buckled layer flattens, and buckles the other way.", "barrier_meV_per_formula_unit": {"r²SCAN+rVV10": 131.4, "r²SCAN": 140.8, "PBEsol": 97.0, "LDA": 91.6, "HSE06": 129.1}, "polarisation_uC_per_cm2": {"r²SCAN+rVV10": 117.7, "r²SCAN": 118.0, "PBEsol": 116.3, "LDA": 117.3}, "steepest_slope_as_a_field_there_and_back_MV_per_cm": {"r²SCAN+rVV10": [17.0, 16.3], "r²SCAN": [18.1, 17.5], "PBEsol": [13.2, 12.6], "LDA": [12.9, 12.2]}, "reversed_state's_energy_meV_per_formula_unit": {"r²SCAN+rVV10": 19.3, "r²SCAN": 19.3, "PBEsol": 17.2, "LDA": 17.6}, "r²SCAN+rVV10": {"anions'_mean_travel_against_the_cations_A": 1.087, "effective_charge_of_an_anion_over_that_travel_e": -3.03, "images": {"charge_switched_uC_per_cm2": [0.0, 7.9, 18.4, 33.4, 54.3, 82.6, 120.4, 149.8, 178.8, 200.7, 216.5, 227.5, 235.3], "energy_meV_per_formula_unit": [0.0, 8.5, 31.7, 66.5, 102.0, 122.8, 126.2, 131.0, 117.7, 85.7, 51.6, 27.8, 19.3], "largest_force_left_eV_per_A": 0.04}}, "top": {"r²SCAN+rVV10": {"a_A": 3.367, "c_A": 4.348, "c_over_a": 1.291, "mean_u": 0.5278, "least_and_most_buckling_of_a_column_A": [-0.15, -0.08], "volume_per_cation_site_A3": 21.35, "by_element": {"Al": {"coordination": 4.3, "bond_A": 1.947, "bader_charge_e": 2.51}, "Sc": {"coordination": 4.7, "bond_A": 2.102, "bader_charge_e": 1.88}, "Si": {"coordination": 4.6, "bond_A": 1.868, "bader_charge_e": 3.1}, "N": {"coordination": 4.2, "bond_A": 1.975, "bader_charge_e": -2.35}, "C": {"coordination": 5.0, "bond_A": 1.959, "bader_charge_e": -3.12}}}, "gap_eV": {"r²SCAN+rVV10": 2.22, "HSE06": 3.06}}}}, "lowest_free_path_found": {"search": "PET-MAD relaxed 10 paths, towards 1 reversed state. The one that was kept, by its r²SCAN+rVV10 top, began as the route by the layered hexagonal structure, taken by single columns. It has 20 high summits in PET-MAD, of which r²SCAN+rVV10 refined 2.", "barrier_meV_per_formula_unit": {"r²SCAN+rVV10": 77.5, "r²SCAN": 75.9, "PBEsol": 72.5, "LDA": 73.6, "HSE06": 74.4}, "r²SCAN+rVV10": {"barrier_eV_per_cell": 3.72, "barrier_over_the_lowest_uniform_one": 0.59, "columns_at_the_top": {"under a fifth of the way": 13, "on their way": 2, "over four fifths of the way": 9}}, "top": {"r²SCAN+rVV10": {"a_A": 3.252, "c_A": 4.938, "c_over_a": 1.519, "mean_u": 0.469, "least_and_most_buckling_of_a_column_A": [-0.57, 0.63], "volume_per_cation_site_A3": 22.61, "by_element": {"Al": {"coordination": 3.9, "bond_A": 1.899, "bader_charge_e": 2.49}, "Sc": {"coordination": 4.0, "bond_A": 2.085, "bader_charge_e": 1.89}, "Si": {"coordination": 4.0, "bond_A": 1.797, "bader_charge_e": 3.09}, "N": {"coordination": 3.7, "bond_A": 1.924, "bader_charge_e": -2.34}, "C": {"coordination": 3.9, "bond_A": 1.899, "bader_charge_e": -3.05}}}, "gap_eV": {"r²SCAN+rVV10": 3.05, "HSE06": 3.9}}}, "changes": {"from": "AlN with Sc on 25% of the cation sites, stress-free", "the barrier to uniform reversal by the layered hexagonal structure, in meV per formula unit": {"r²SCAN+rVV10": 14.0, "r²SCAN": 14.0, "PBEsol": 11.6, "LDA": 11.8, "HSE06": 13.8, "methods_agree_on_the_sign": "yes"}, "the barrier on the lowest free path found, in meV per formula unit": {"r²SCAN+rVV10": 2.3, "r²SCAN": 2.7, "PBEsol": 1.1, "LDA": 0.2, "HSE06": 2.1, "methods_agree_on_the_sign": "too close to tell"}, "the polarisation that reverses by the layered hexagonal structure, in μC/cm²": {"r²SCAN+rVV10": 0.8, "r²SCAN": 0.7, "PBEsol": 0.7, "LDA": 0.7, "methods_agree_on_the_sign": "yes"}}, "r²SCAN+rVV10_structure_at_the_top_by_the_layered_hexagonal_structure": {"cell_A": [[10.102, 0.0, 0.0], [0.0, 11.665, 0.0], [0.0, 0.0, 8.696]], "fractional_positions": {"Al": "0.9964 0.0043 0.9633; 0.1555 0.2532 0.9692; 0.9966 0.1640 0.2159; 0.1632 0.4158 0.2102; 0.9955 0.0018 0.4666; 0.1565 0.2505 0.4610; 0.9954 0.1669 0.7143; 0.1539 0.4158 0.7196; 0.9965 0.5013 0.9651; 0.1574 0.9207 0.2194; 0.9974 0.4978 0.4668; 0.1614 0.7532 0.4632; 0.9959 0.6656 0.6930; 0.1579 0.9171 0.7101; 0.3267 0.1716 0.2147; 0.5002 0.4147 0.2151; 0.5041 0.2488 0.4602; 0.3307 0.4969 0.9628; 0.5073 0.7460 0.9591; 0.5036 0.9183 0.2164; 0.5065 0.7528 0.4710; 0.5074 0.9160 0.7136; 0.8361 0.2506 0.9591; 0.6727 0.1626 0.2246; 0.6725 0.9975 0.4628; 0.8345 0.2473 0.4715; 0.6723 0.1624 0.7075; 0.8375 0.4174 0.7134; 0.6727 0.5042 0.9620; 0.8375 0.7481 0.9612; 0.8418 0.9161 0.2184; 0.6717 0.4998 0.4686; 0.8359 0.7532 0.4695; 0.6766 0.6700 0.7114; 0.8377 0.9158 0.7114", "Sc": "0.1524 0.7499 0.9705; 0.3295 0.9971 0.9692; 0.5063 0.2503 0.9766; 0.3343 0.9990 0.4657; 0.3263 0.1720 0.7177; 0.5081 0.4167 0.7191; 0.3347 0.6671 0.2173; 0.3267 0.4928 0.4690; 0.3317 0.6717 0.7173; 0.6755 0.9960 0.9698; 0.8357 0.4126 0.2195; 0.6722 0.6696 0.2206", "Si": "0.9995 0.6683 0.2368", "N": "0.9980 0.0038 0.2333; 0.1574 0.2510 0.2267; 0.9985 0.1643 0.4818; 0.1488 0.4085 0.4810; 0.9978 0.0030 0.7271; 0.1475 0.2560 0.7346; 0.9949 0.1672 0.9789; 0.1611 0.4182 0.9799; 0.0097 0.5113 0.2271; 0.1510 0.7544 0.2300; 0.1533 0.9149 0.4753; 0.9971 0.5041 0.7337; 0.1499 0.7560 0.7266; 0.9844 0.6579 0.0006; 0.1510 0.9238 0.9855; 0.3327 0.0012 0.2273; 0.5017 0.2466 0.2328; 0.3288 0.1811 0.4723; 0.5126 0.4116 0.4765; 0.3315 0.9885 0.7254; 0.5134 0.2410 0.7280; 0.3191 0.1758 0.9859; 0.5043 0.4287 0.9824; 0.3312 0.4856 0.2253; 0.5027 0.7610 0.2358; 0.3337 0.6778 0.4771; 0.5141 0.9142 0.4813; 0.3198 0.4917 0.7320; 0.5161 0.7539 0.7257; 0.3425 0.6624 0.9758; 0.5027 0.9045 0.9808; 0.6715 0.9965 0.2343; 0.8354 0.2387 0.2386; 0.6680 0.1630 0.4745; 0.8346 0.4141 0.4844; 0.6733 0.9993 0.7234; 0.8319 0.2495 0.7225; 0.6828 0.1694 0.9882; 0.8342 0.4139 0.9727; 0.6587 0.4951 0.2331; 0.8515 0.7545 0.2326; 0.6708 0.6670 0.4832; 0.8351 0.9171 0.4792; 0.6828 0.5083 0.7285; 0.8381 0.7524 0.7277; 0.6723 0.6679 0.9738; 0.8488 0.9083 0.9814", "C": "0.9991 0.6636 0.4636"}}, "run_times": ["one route's r²SCAN+rVV10 relaxations and elastic bands in our DFT code, with starts and steps from PET-MAD (96 atoms): 503 s on 8 vCPUs (AMD EPYC 9755).", "a search for paths with PET-MAD, and its r²SCAN+rVV10 saddles in our DFT code, 2 runs (96 atoms): 2,909 to 6,820 s each on 16 vCPUs (AMD EPYC 9755).", "r²SCAN+rVV10 single points in our DFT code, with a search for lower electronic states and Bader charges (96 atoms): 988 s on 8 vCPUs (AMD EPYC 9755).", "the phases, bands and saddle relaxed again in r²SCAN, in our DFT code, with steps from PET-MAD (96 atoms): 704 s on 8 vCPUs (AMD EPYC 9755).", "r²SCAN single points in our DFT code, with a search for lower electronic states (96 atoms): 403 s on 8 vCPUs (AMD EPYC 9755).", "the phases, bands and saddle relaxed again in PBEsol, in our DFT code, with steps from PET-MAD (96 atoms): 463 s on 8 vCPUs (AMD EPYC 9755).", "PBEsol single points in our DFT code, with a search for lower electronic states (96 atoms): 85 s on 8 vCPUs (AMD EPYC 9755).", "the phases, bands and saddle relaxed again in LDA, in our DFT code, with steps from PET-MAD (96 atoms): 401 s on 8 vCPUs (AMD EPYC 9755).", "LDA single points in our DFT code, with a search for lower electronic states (96 atoms): 79 s on 8 vCPUs (AMD EPYC 9755).", "HSE06 single points in our DFT code, with a search for lower electronic states (96 atoms): 35 s on one H100.", "r²SCAN+rVV10 single points in our DFT code, with a search for lower electronic states and Berry phases (96 atoms): 537 s on 8 vCPUs (AMD EPYC 9755).", "r²SCAN single points in our DFT code, with a search for lower electronic states and Berry phases (96 atoms): 608 s on 8 vCPUs (AMD EPYC 9755).", "PBEsol single points in our DFT code, with a search for lower electronic states and Berry phases (96 atoms): 107 s on 8 vCPUs (AMD EPYC 9755).", "LDA single points in our DFT code, with a search for lower electronic states and Berry phases (96 atoms): 110 s on 8 vCPUs (AMD EPYC 9755)."]}